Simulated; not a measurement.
{"formula": "Ca3InP", "space_group": "C2/m", "property": "plasma frequency and Fermi velocity", "method": {"name": "r²SCAN+rVV10", "program": "The DFT code and BoltzTraP2 26.3.1", "known_error": "In our tests on 28 metals, its plasma frequencies missed the measured ones by 13% in the median and were mostly too high, most of all in the magnets Fe and FeSn, at 1.7 and 2.6 times the measured."}, "notes": ["BoltzTraP2 interpolated the bands from 518 irreducible k-points. The sums over the Fermi surface are at 300 K, without spin–orbit coupling. The plasma frequency is Drude's, unscreened. All electrons are taken to have one mean free path λ, which isn't calculated. Correlations that make electrons heavier are left out."], "values": {"plasma_frequency_eV": 2.28, "rms_fermi_velocity_1e5_m_per_s": 4.49, "resistivity_times_mean_free_path_1e-16_ohm_m2": 46.0, "lowest_plasma_frequency_eV": 0.54, "highest_plasma_frequency_eV": 3.65, "resistivity_times_mean_free_path_along_best_axis_1e-16_ohm_m2": 18.0, "resistivity_times_mean_free_path_along_worst_axis_1e-16_ohm_m2": 604}, "structure": {"cell": {"a": 12.682, "b": 5.657, "c": 8.959, "beta": 109.54}, "sites": [["Ca", "4i", 0.0942, 0, 0.2185], ["Ca", "4i", 0.1728, 0, 0.6434], ["Ca", "4i", 0.3665, 0, 0.1029], ["In", "4i", 0.4027, 0, 0.5549], ["P", "4i", 0.1357, 0, 0.9322]], "relaxed_in": "r²SCAN+rVV10", "starting_structure": "a calculated one from the Alexandria database"}, "ground_state": {"method": "r²SCAN+rVV10", "program": "dft", "energy_above_hull_meV_per_atom": 91, "magnetic_order": "none"}, "notes_on_the_results": {"notes": ["The plasma frequency is 3.65 eV along a, 1.41 along b and 0.54 normal to the ab plane, with a root mean square of 2.28. On their own k-mesh, these sums have 0.30 states per eV and atom at the Fermi level.", "The resistivity times λ is 18.0 × 10⁻¹⁶ Ω m² along a, 126 along b and 604 normal to the ab plane, with a harmonic mean of 46.0."]}, "run_times": {"this_property": ["r²SCAN+rVV10 single point with band energies, 5 runs (10 atoms, 180 k-points): from 11 s (bands at 72 k-points) to 20 s (bands at 320 k-points) on 16 vCPUs (AMD EPYC), summing to 88 s.", "BoltzTraP2, band interpolation and Boltzmann transport, 3 runs (10 atoms, 3 bands): from 4 s (72 irreducible k-points) to 5 s (518 irreducible k-points) on 4 vCPUs (AMD EPYC), summing to 13 s.", "Together these used 24 vCPU-minutes."]}}